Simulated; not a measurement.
{"formula": "Rb2Cd3ZnF12", "space_group": "R-3m", "property": "band gap", "method": {"name": "HSE06, without phonons or spin–orbit coupling", "program": "dft", "known_error": "In our tests HSE06 and r²SCAN disagreed on which magnets are half-metals, as on Co₂MnSi and Co₂FeSi, and we have no test of one spin's gap against measurement."}, "notes": ["HSE06 exaggerates a metal's splitting of the spins, and can make a half-metal of one that really has no such gap, or no moments.", "The calculation keeps the crystal's symmetry, so it could miss a gap that needs orbitals or charges to order, or atoms to pair.", "The remaining notes are on the crystal's structure and ground state.", "Without a U, r²SCAN can turn an insulating oxide or halide with moments into a metal.", "r²SCAN can give a metal moments that are too large, or that the real one lacks, and can choose the wrong order."], "caution": "The crystal's structure or ground state is in some doubt; see the notes after the results.", "structure": {"cell": {"a": 7.745, "c": 18.785}, "sites": [["Rb", "6c", 0, 0, 0.3407], ["Cd", "9d", 0.5, 0, 0.5], ["Zn", "3a", 0, 0, 0], ["F", "18h", 0.1199, 0.8801, 0.9436], ["F", "18h", 0.1295, 0.8705, 0.2065]], "relaxed_in": "r²SCAN", "starting_structure": "a calculated one from the Alexandria database"}, "values": {"band_gap_eV": 0.0, "gap_of_one_spin_eV": 6.49, "sizes_of_the_largest_moments_within_atomic_spheres_μB": {"Zn": 0.23, "F": 0.15, "Cd": 0.1}}, "ground_state": {"method": "r²SCAN", "program": "dft", "energy_above_hull_meV_per_atom": 67, "band_gap_eV": 0.0, "magnetic_order": "ferromagnetic"}, "notes_on_the_results": {"notes": ["It is a half-metal in HSE06: the majority spin has a gap of 6.49 eV, with the Fermi level about 0.7 eV above the gap's lower edge.", "In r²SCAN it is a half-metal too.", "The remaining notes are on the crystal's structure and ground state.", "The Zn ions lie on a symmetry axis and, by a rough count from the net moment, may have their d level partly filled. Uniform strains that split it led to no clearly lower state, but no run started from a Jahn–Teller distortion that alternates from ion to ion. So r²SCAN could have missed a gap that needs such a distortion, or an order of the orbitals or charges.", "The ground state's Fermi level lies about 0.5 eV below a gap of about 4.4 eV, with 2 holes between them for every 18 atoms."]}, "run_times": {"this_property": ["HSE06 single point with band energies (18 atoms, 4×4×4 k-mesh, bands at 6 k-points, spin-polarised): 2.2 min on 16 vCPUs (Intel Xeon)."]}}